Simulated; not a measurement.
{"formula": "NaH3Se2O6", "space_group": "P2_1/c", "property": "relaxed structure and ground state", "method": {"name": "SCAN", "program": "VASP 6.6.1", "in_general": "The crystal is relaxed with density functional theory in VASP, a plane-wave PAW code, using SCAN, a meta-GGA functional, with spin. DFT starts from a learned potential's guess (PET-MAD or PET-OMat) where that lies near the starting structure, and from the starting structure too where the guess goes far. A few collinear magnetic orders are tried wherever a moment survives, and the relaxation keeps the starting symmetry unless such an order lowers it. All this is at 0 K, for perfectly ordered crystals, without zero-point energy, spin–orbit coupling, a Hubbard U or long-range dispersion forces. VASP gives the energies, forces and stresses, and our own optimiser moves the atoms and the cell, with the stress corrected for the finite cutoff.", "caveats": ["In the real crystal, each H lies in one of two places at random. Here a third of them lie midway between those places, and the rest in one of them."]}, "values": {"volume_Å3_per_atom": 11.71, "density_g_per_cm3": 3.31, "formation_energy_eV_per_atom": -1.115, "band_gap_eV": 4.65, "least_direct_gap_eV": 4.81, "magnetic_order": "none"}, "structure": {"cell": {"a": 5.777, "b": 4.785, "c": 11.556, "beta": 118.42}, "sites": [["Na", "2a", 0, 0, 0], ["H", "2b", 0.5, 0, 0], ["H", "4e", 0.2759, 0.0425, 0.666], ["Se", "4e", 0.326, 0.6151, 0.8315], ["O", "4e", 0.1411, 0.7067, 0.1936], ["O", "4e", 0.3325, 0.679, 0.4545], ["O", "4e", 0.3524, 0.212, 0.6423]], "relaxed_in": "SCAN", "starting_structure": "a calculated one from the Materials Cloud three-dimensional crystals database, as copied in the data set Massive Atomic Diversity", "before_relaxation": {"space_group": "P2_1/c", "cell": {"a": 5.742, "b": 4.739, "c": 11.572, "beta": 118.09}, "sites": [["Na", "2a", 0, 0, 0], ["H", "2b", 0.5, 0, 0], ["H", "4e", 0.2693, 0.029, 0.672], ["Se", "4e", 0.331, 0.6072, 0.8315], ["O", "4e", 0.1386, 0.7033, 0.1956], ["O", "4e", 0.3416, 0.6914, 0.4582], ["O", "4e", 0.3522, 0.2077, 0.6484]]}}, "notes_on_the_results": {"notes": ["Relaxed NaH₃Se₂O₆: space group P2_1/c, 24 atoms in the primitive cell, 11.71 Å³ per atom, 3.31 g/cm³", "Neighbours: Na has 6 O (2 at 2.36, 2 at 2.38 and 2 at 2.43 Å) [NaO₆ octahedron, angles 81 to 99°]. H1 has 2 O at 1.21 Å (180° apart). H2 has 1 O at 1.02 Å, and faces 1 O at 1.54 Å (O–H···O 176°). Se has 3 O (1 at 1.67, 1 at 1.72 and 1 at 1.80 Å) [SeO₃ trigonal pyramid]. O1 has 1 H at 1.54 Å on another atom, 1 Se at 1.67 Å and 1 Na at 2.43 Å. O2 has 1 H at 1.21 Å, 1 Se at 1.72 Å and 1 Na at 2.38 Å. O3 has 1 H at 1.02 Å, 1 Se at 1.80 Å and 1 Na at 2.36 Å.", "Formation energy: −1.115 eV per atom, from bcc Na (space group Im-3m), H₂ molecules, trigonal Se (space group P3_121) and O₂ molecules.", "Magnetism: no moments survive from a start with parallel spins.", "Band gap (SCAN): 4.65 eV, indirect, from the zone-boundary point k = (0, 0.5, 0.5) to a point near k = (0.5, 0.19, 0). The least direct gap is 4.81 eV, at a point near k = (0.5, 0.22, 0). Here k is in the reciprocal axes of the conventional cell."]}, "run_times": {"this_calculation": ["The learned potential PET-MAD, first guess at the structure, which DFT may not use (24 atoms): 14 s on 4 vCPUs (AMD EPYC).", "VASP, SCAN single point (24 atoms, 18 k-points, spin-polarised, light settings): 3.9 min on 4 vCPUs (AMD EPYC).", "VASP, SCAN single point (24 atoms, 80 k-points): 3.1 min on 16 vCPUs (AMD EPYC).", "The learned potential PET-OMat, finite-difference Hessian to precondition DFT's relaxation (24 atoms): 11 s on 4 vCPUs (AMD EPYC).", "VASP, SCAN relaxation (24 atoms, 18 k-points, 5 steps): 4.4 min on 16 vCPUs (Intel Xeon).", "VASP, SCAN single point with band energies (24 atoms, 36 k-points, bands at 140 k-points): 11 min on 16 vCPUs (AMD EPYC).", "Together these used 5.2 vCPU-hours."]}}